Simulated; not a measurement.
{"formula": "Sr3FeTc2O9", "space_group": "P-3m1", "property": "electric field gradients and quadrupole couplings", "method": {"name": "r²SCAN+U (U = 2.5 eV on Fe)", "program": "dft", "known_error": "In our tests on 74 crystals, none a known magnet or with a U, 83 quadrupole couplings lay typically 10% from the measured ones, but small ones can be far off, and in four salts with nearly degenerate d orbitals Fe's Mössbauer splittings were mostly 1.6 to 3 times too large."}, "notes": ["The gradients are for atoms at rest. Vzz is the tensor's principal value of largest size. A coupling is the size of eQVzz/h, for the isotope's tabulated quadrupole moment Q (Stone, IAEA, INDC(NDS)-0833, 2021). A site's number counts its element's sites in the structure's order.", "The gradients are those of the magnetic state, whose order, uneven filling of the orbitals or slight distortion can give a site a gradient or an asymmetry that the structure's symmetry forbids. Where it makes a site's atoms differ, the largest is given. An NQR line leaves out the hyperfine field of that order, which would split it.", "The remaining notes are on the crystal's structure and ground state.", "r²SCAN+U can choose the wrong magnetic order, or give one to a crystal that really has none."], "caution": "Some of these results are doubtful; see the notes after them.", "structure": {"cell": {"a": 5.572, "c": 6.827}, "sites": [["Sr", "1a", 0, 0, 0], ["Sr", "2d", "1/3", "2/3", 0.3398], ["Fe", "1b", 0, 0, 0.5], ["Tc", "2d", "1/3", "2/3", 0.8315], ["O", "3e", 0.5, 0, 0], ["O", "6i", 0.1685, 0.8315, 0.6691]], "relaxed_in": "r²SCAN+U (U = 2.5 eV on Fe)", "starting_structure": "a calculated one from the Alexandria database"}, "values": {"sites": {"Sr1": {"Vzz_1e21_V_per_m2": -1.19, "asymmetry": 0.0, "isotope": "87Sr", "quadrupole_coupling_size_MHz": 8.8, "highest_NQR_line_MHz": 1.47}, "Sr2": {"Vzz_1e21_V_per_m2": 0.63, "asymmetry": 0.0, "isotope": "87Sr", "quadrupole_coupling_size_MHz": 4.66, "highest_NQR_line_MHz": 0.777}, "Fe": {"Vzz_1e21_V_per_m2": 0.04}, "Tc": {"Vzz_1e21_V_per_m2": -0.3, "asymmetry": 0.0, "isotope": "99Tc", "quadrupole_coupling_size_MHz": 0.921, "highest_NQR_line_MHz": 0.154}, "O1": {"Vzz_1e21_V_per_m2": 5.77, "asymmetry": 0.03, "Vzz_axis": "towards a neighbouring Tc", "isotope": "17O", "quadrupole_coupling_size_MHz": 3.57, "highest_NQR_line_MHz": 1.07}, "O2": {"Vzz_1e21_V_per_m2": 5.43, "asymmetry": 0.01, "Vzz_axis": "along its bonds to Fe and Tc", "isotope": "17O", "quadrupole_coupling_size_MHz": 3.36, "highest_NQR_line_MHz": 1.01}}}, "ground_state": {"method": "r²SCAN+U", "program": "dft", "energy_above_hull_meV_per_atom": 0, "magnetic_order": "antiferromagnetic"}, "notes_on_the_results": {"notes": ["By Löwdin's projections, O1's p orbital along the axis of Vzz holds 1.55 electrons, and the two across it 1.71 each on average; O2's p orbital along the axis of Vzz holds 1.58 electrons, and the two across it 1.71 each on average. These counts move charge from anions to cations, so they compare only between sites with like neighbours, and to about 0.03 electron. In our tests an imbalance of under 0.2 electron followed the gradient poorly.", "At Sr1, Sr2, Fe and Tc, a coarser mesh of k-points may change the gradient by up to a quarter, or by 0.04 × 10²¹ V/m² where it is small.", "At Fe the asymmetry comes out as 0.00. Only Vzz is given as a value, and it shows only that the gradient is near zero, since in a metal so small a one may be mostly the k-mesh's noise.", "The remaining notes are on the crystal's structure and ground state.", "The electrons with a U may settle in several states, and this is the lowest that a search found in this cell.", "The ground state's Fermi level lies about 0.2 eV below a gap of about 1.2 eV, with 2 holes between them for every 30 atoms.", "The crystal comes out as a metal with its U, which suits insulators: a U favours moments, and an order of charges or orbitals that would open a gap can be missed."]}, "run_times": {"this_property": ["r²SCAN+U single point with electric field gradients, 2 runs (30 atoms, spin-polarised): 32 s (144 k-points) and 42 s (243 k-points) on 16 vCPUs (Intel Xeon).", "r²SCAN+U single point (30 atoms, 243 k-points, spin-polarised): 44 s on 16 vCPUs (Intel Xeon).", "Together these used 31 vCPU-minutes."]}}